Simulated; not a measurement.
{"formula": "TiRuZn4", "space_group": "F-43m", "property": "relaxed structure and formation energy", "method": {"name": "r²SCAN", "program": "dft", "known_error": "On alloys and other crystals with few anions or none in our tests, it missed measured formation enthalpies by 0.05 eV per atom and volumes by 1.5% on average. Its competing phases and elements may have used any of our builds. Put on one zero, their energies agreed within 0.13 meV per atom in nine of ten, but about one magnetic run in fifty ended in another state."}, "notes": ["A learned potential took the relaxation's first steps, and DFT finished it. No distortion of lower symmetry was looked for, except any that an order of spins or orbitals brings, so the crystal may be unstable against one.", "The hull is built from a list of measured and predicted phases of these elements, in the same method. Most of those were relaxed by a learned potential and then loosely by DFT, which in a few left the potential's cell as it was.", "In our tests the cohesive energies of 22 transition metals missed by 0.4 eV per atom on average, and a compound carries its elements' errors in proportion.", "The formation energy is relative to ω-Ti (lower in r²SCAN than its usual form), hcp Ru and hcp Zn.", "Our list of phases has no other structure of this formula, so none was compared.", "In an intermetallic compound, boride, carbide or silicide of a transition metal, the gap in r²SCAN can be too wide as well as too narrow."], "caution": "Some of these results are doubtful; see the notes after them.", "values": {"formation_energy_eV_per_atom": -0.296, "energy_above_hull_meV_per_atom": 10, "cohesive_energy_eV_per_atom": 3.11, "band_gap_eV": 0.07, "gap_is_direct": false, "least_direct_gap_eV": 0.11, "density_g_per_cm3": 8.38, "volume_Å3_per_atom": 13.56, "magnetic_order": "none", "dimensions_of_bonding": 3, "is_polar": false, "nearest_neighbours_Å": {"Zn–Zn": 2.43, "Ru–Zn": 2.85, "Ti–Zn": 2.85}, "neighbours": {"Ti": "12 Zn at 2.85 Å and 4 Ru at 2.98 Å", "Ru": "12 Zn at 2.85 Å and 4 Ti at 2.98 Å", "Zn": "6 Zn (3 at 2.43 and 3 at 2.44 Å), 3 Ru at 2.85 Å and 3 Ti at 2.85 Å [icosahedron]"}, "lowest_mixture_of_other_formulas": [{"formula": "RuZn6", "space_group": "Fm-3m", "share_of_atoms": 0.583, "formation_energy_eV_per_atom": -0.162, "structure_is_from": "OQMD"}, {"formula": "TiZn2", "space_group": "P6_3/mmc", "share_of_atoms": 0.25, "formation_energy_eV_per_atom": -0.29, "structure_is_from": "the Materials Project"}, {"formula": "TiRu", "space_group": "Pm-3m", "share_of_atoms": 0.167, "formation_energy_eV_per_atom": -0.839, "structure_is_from": "the Materials Project"}], "energy_above_that_mixture_meV_per_atom": 10}, "structure": {"cell": {"a": 6.878}, "sites": [["Ti", "4a", 0, 0, 0], ["Ru", "4c", 0.25, 0.25, 0.25], ["Zn", "16e", 0.6248, 0.6248, 0.6248]], "relaxed_in": "r²SCAN", "before_relaxation": {"source": "a calculated one from the Alexandria database", "space_group": "F-43m", "cell": {"a": 6.957}, "sites": [["Ti", "4a", 0, 0, 0], ["Ru", "4c", 0.25, 0.25, 0.25], ["Zn", "16e", 0.6248, 0.6248, 0.6248]]}}, "notes_on_the_results": {"notes": ["With a gap as narrow as this crystal's, r²SCAN can put the wrong valley lowest, as it does in Ge.", "No lower state came from starting with parallel spins.", "The band gap is indirect, from W to X. The least direct gap lies at W."]}, "run_times": {"relaxation_and_ground_state": ["The learned potential PET-MAD, first guess at the structure, which DFT may not use (6 atoms): 15 s on 4 vCPUs (AMD EPYC).", "r²SCAN single point, 6 runs (6 atoms): from 5 s (5×5×5 k-mesh, spin-polarised) to 7 s (10×10×10 k-mesh) on 4 vCPUs (AMD EPYC), summing to 36 s.", "r²SCAN relaxation (6 atoms, 6×6×6 k-mesh, 5 steps): 5 s on 4 vCPUs (AMD EPYC).", "r²SCAN single point with band energies, 3 runs (6 atoms, 7×7×7 k-mesh): from 6 s (bands at 23 k-points) to 9 s (bands at 69 k-points) on 4 vCPUs (AMD EPYC), summing to 21 s.", "Together these used 5.1 vCPU-minutes."]}}